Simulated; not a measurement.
{"formula": "La2MgZn4Ge3", "space_group": "P-4m2", "property": "plasma frequency and Fermi velocity", "method": {"name": "r²SCAN", "program": "The DFT code and BoltzTraP2 26.3.1", "known_error": "In our tests on 28 metals, its plasma frequencies missed the measured ones by 13% in the median and were mostly too high, most of all in the magnets Fe and FeSn, at 1.7 and 2.6 times the measured."}, "notes": ["BoltzTraP2 interpolated the bands from 654 irreducible k-points. The sums over the Fermi surface are at 300 K, without spin–orbit coupling. The plasma frequency is Drude's, unscreened. All electrons are taken to have one mean free path λ, which isn't calculated. Correlations that make electrons heavier are left out."], "structure": {"cell": {"a": 4.295, "c": 10.844}, "sites": [["La", "2g", 0, 0.5, 0.2584], ["Mg", "1a", 0, 0, 0], ["Zn", "1c", 0.5, 0.5, 0.5], ["Zn", "1d", 0, 0, 0.5], ["Zn", "2g", 0, 0.5, 0.8601], ["Ge", "1b", 0.5, 0.5, 0], ["Ge", "2g", 0, 0.5, 0.6323]], "relaxed_in": "r²SCAN", "starting_structure": "a calculated one from the Alexandria database"}, "values": {"plasma_frequency_eV": 2.91, "rms_fermi_velocity_1e5_m_per_s": 4.98, "resistivity_times_mean_free_path_1e-16_ohm_m2": 31.1, "lowest_plasma_frequency_eV": 2.56, "highest_plasma_frequency_eV": 3.07, "resistivity_times_mean_free_path_along_best_axis_1e-16_ohm_m2": 28.9, "resistivity_times_mean_free_path_along_worst_axis_1e-16_ohm_m2": 36.7}, "ground_state": {"method": "r²SCAN", "program": "dft", "energy_above_hull_meV_per_atom": 70, "magnetic_order": "none"}, "notes_on_the_results": {"notes": ["The plasma frequency is 3.07 eV in the ab plane and 2.56 along c, with a root mean square of 2.91. On their own k-mesh, these sums have 0.26 states per eV and atom at the Fermi level.", "The resistivity times λ is 28.9 × 10⁻¹⁶ Ω m² in the ab plane and 36.7 along c, with a harmonic mean of 31.1."]}, "run_times": {"this_property": ["r²SCAN single point with band energies (10 atoms, 256 k-points, bands at 50 k-points): 22 s on 4 vCPUs (AMD EPYC).", "r²SCAN single point with band energies, 6 runs (10 atoms, 256 k-points): from 12 s (bands at 105 k-points) to 32 s (bands at 320 k-points) on 16 vCPUs (AMD EPYC), summing to 2.3 min.", "BoltzTraP2, band interpolation and Boltzmann transport, 4 runs (10 atoms, 4 bands): from 4 s (50 irreducible k-points) to 8 s (654 irreducible k-points) on 4 vCPUs (AMD EPYC), summing to 23 s.", "Together these used 40 vCPU-minutes."]}}